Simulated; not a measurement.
{"formula": "YMnSi", "space_group": "P4/nmm", "property": "magnetic ground state among collinear orders", "method": {"name": "r²SCAN", "program": "dft", "known_error": "On metals of V to Ni other than oxides and halides in our tests, it told rightly whether a magnet has a net moment or is an antiferromagnet in 82 of 96, made strong magnets' net moments 14% too large on average, and gave moments to 13 of 22 that have no magnetic order."}, "notes": ["The moments are spins alone, and a site's is that within a sphere whose radius is about 0.4 of its atom's shortest bond.", "r²SCAN can give a metal moments that are too large, or that the real one lacks, and can choose the wrong order.", "r²SCAN's large moments on Mn made several metals' volumes over 5% too large in our tests."], "caution": "Some of these results are doubtful; see the notes after them.", "values": {"magnetic_order": "antiferromagnetic", "kind_of_order_is_decided_in_this_method": true, "net_moment_μB_per_formula_unit": 0.0, "site_moments_μB": {"Mn": [3.59, -3.59]}, "list_of_orders": [{"order": "the ground state's order (spins opposed in all of the Mn–Mn pairs at 2.85 Å and none at 7.15 Å)", "energy_meV_per_magnetic_atom": -185}, {"order": "spins opposed in all of the Mn–Mn pairs at 2.85 Å and all at 7.15 Å", "energy_meV_per_magnetic_atom": -107}, {"order": "spins opposed in half of the Mn–Mn pairs at 2.85 Å and none at 7.15 Å", "energy_meV_per_magnetic_atom": -74}, {"order": "spins opposed in half of the Mn–Mn pairs at 2.85 Å and all at 7.15 Å", "energy_meV_per_magnetic_atom": -9.4}, {"order": "parallel spins", "energy_meV_per_magnetic_atom": 0}]}, "structure": {"origin_choice": 2, "cell": {"a": 4.025, "c": 7.155}, "sites": [["Y", "2c", 0.25, 0.25, 0.3459], ["Mn", "2a", 0.75, 0.25, 0], ["Si", "2c", 0.25, 0.25, 0.78]], "relaxed_in": "r²SCAN", "starting_structure": "a calculated one from the Materials Project"}, "measured": ["The measured magnetic order is antiferromagnetic, at 2 K, by magnetic measurements (quoted by Klosek et al., arXiv:cond-mat/0411436, 2004).", "A real order can be non-collinear, or repeat over a longer distance than any of the few arrangements that are calculated."], "ground_state": {"method": "r²SCAN", "program": "dft", "energy_above_hull_meV_per_atom": 0}, "notes_on_the_results": {"notes": ["By their coarse meshes of k-points, the list's energies can be several meV off.", "Spins are opposed in all of the Mn–Mn pairs at 2.85 Å and in none at 4.02 Å. The spins form alternating (100) layers, 2.0 Å apart.", "This is the lowest state found from 23 collinear starts. The list's distances and energies, per Mn, are from rougher runs with fewer k-points, on one structure close to the final one. With the two compared states relaxed and with the full k-points, this state lies 164 meV per Mn below parallel spins. The list leaves out further states, from +22 up."]}}